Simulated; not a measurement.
{"formula": "Pd4SnSb3", "space_group": "Imm2", "property": "Mössbauer parameters", "of": {"nucleus": "121Sb"}, "method": {"name": "r²SCAN", "program": "dft", "known_error": "In our tests its isomer shifts missed 16 measured ones by 0.5 mm/s on average, and its quadrupole couplings missed 83 measured ones of various elements, three of them Sb's, by 10% in the median."}, "notes": ["The parameters are for atoms at rest. Velocities are for the γ ray of 37.13 keV. The coupling is eQVzz, for the ground level's tabulated quadrupole moment Q of −543 mb (Stone, IAEA, INDC(NDS)-0833, 2021). A site's number counts its element's sites in the structure's order.", "The isomer shift is against InSb, from the density at the nucleus by a straight line that is fitted to the measured shifts of 16 sites. In our tests that line put InSb itself at +0.47 mm/s, and not at zero. How well it ranks similar crystals hasn't been tested.", "Spin–orbit coupling is left out, which can move the gradients at and beside Sn and Sb. In our tests it moved some heavy elements' by next to nothing, and Bi's in Bi₂Se₃ by over half."], "caution": "Some of these results are doubtful; see the notes after them.", "values": {"sites": {"Sb1": {"isomer_shift_mm_per_s": -0.28, "quadrupole_coupling_mm_per_s": -2.73, "Vzz_1e21_V_per_m2": 6.22, "asymmetry": 0.42, "Vzz_axis": "along b"}, "Sb2": {"isomer_shift_mm_per_s": -0.33, "quadrupole_coupling_mm_per_s": -1.63, "Vzz_1e21_V_per_m2": 3.72, "asymmetry": 0.02, "Vzz_axis": "at 51° to its shortest bond (to Pd)"}}, "mean_isomer_shift_mm_per_s": -0.31}, "structure": {"cell": {"a": 4.094, "b": 11.307, "c": 7.063}, "sites": [["Pd", "4d", 0, 0.1246, 0], ["Pd", "4d", 0, 0.375, 0.0054], ["Sn", "2a", 0, 0, 0.3372], ["Sb", "2b", 0, 0.5, 0.3359], ["Sb", "4d", 0, 0.2548, 0.669]], "relaxed_in": "r²SCAN", "starting_structure": "a calculated one, made by putting other elements into a structure from the Materials Project or the Crystallography Open Database and relaxing it with the learned potential PET-OMat"}, "ground_state": {"method": "r²SCAN", "program": "dft", "energy_above_hull_meV_per_atom": 0, "magnetic_order": "none"}, "notes_on_the_results": {"notes": ["At Sb2, a coarser mesh of k-points changes the quadrupole coupling by 0.09 mm/s.", "By Löwdin's projections, Sb1's valence shell holds 1.68 s and 3.30 p electrons, of which the p orbital along the axis of Vzz holds 1.08 electrons, and the two across it 1.11 each on average; Sb2's valence shell holds 1.68 s and 3.31 p electrons, of which the p orbital along the axis of Vzz holds 1.08 electrons, and the two across it 1.11 each on average. These counts move charge from anions to cations, so they compare only between sites with like neighbours, and to about 0.03 electron. In our tests an imbalance of under 0.2 electron followed the gradient poorly. In a few test crystals an s electron was worth about −19 mm/s of shift, and a p electron +1."]}, "run_times": {"this_property": ["r²SCAN single point with electric field gradients, 2 runs (8 atoms): 18 s (1,296 k-points) and 24 s (2,400 k-points) on 16 vCPUs (AMD EPYC).", "r²SCAN single point (8 atoms, 540 k-points): 45 s on 4 vCPUs (AMD EPYC).", "Together these used 14 vCPU-minutes."]}}